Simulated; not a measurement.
{"formula": "C11H8N2", "space_group": "P-1", "property": "orbital make-up of the electronic states", "method": {"name": "r²SCAN+rVV10, with Löwdin's projections of the states", "program": "our DFT code", "known_error": "In our tests on 61 crystals, our DFT code and VASP agreed within 0.05 eV on a centre and 1 point on a share nine times in ten, but another choice of orbitals often changes a share by 10 to 60% of itself, and typically moves a centre by 0.1 eV, or by 0.3 for an early metal's d and 0.7 for a metal's p."}, "notes": ["Our DFT code projects the states on free atoms' orbitals, made orthogonal by Löwdin's method, and our own script averages over energy, so counts and shares are approximate.", "A shell's centre is the mean energy of the middle 80% of its filled states, over all its element's atoms, and its marks are the means around their 10% and 90% points. Its count includes its share of the bonds, so a formally empty shell has one too.", "What a shell has below the lowest energy that is counted, as in the 2s bands of N, O and F, is left out, so its count can be short.", "Energies are from the valence-band top, and states are counted down to −12 eV. A shell may have gaps between its marks, so its centre is a mean and needn't be a level. Weight in a distant band can pull a mark far out, and the centre too.", "The shares of the highest filled and the lowest empty state are means over any states that are degenerate with them. Those within 0.3 eV can differ, since a flatter band nearby can outweigh that state.", "The rest of the states lies in shells that aren't named, such as most elements' outer s, or in no orbital, as between the atoms.", "The remaining notes are on the crystal's structure and ground state.", "In a crystal of molecules, the gap in r²SCAN+rVV10 was typically 35 to 45% narrower than by G₀W₀ in our tests."], "structure": {"cell": {"a": 6.893, "b": 7.163, "c": 9.184, "alpha": 104.69, "beta": 96.84, "gamma": 105.56}, "sites": [["C", "2i", 0.0073, 0.0762, 0.2778], ["C", "2i", 0.0141, 0.6082, 0.3319], ["C", "2i", 0.0666, 0.7434, 0.4853], ["C", "2i", 0.0754, 0.2118, 0.424], ["C", "2i", 0.1745, 0.4974, 0.7616], ["C", "2i", 0.1862, 0.6208, 0.9121], ["C", "2i", 0.2027, 0.0192, 0.7841], ["C", "2i", 0.2749, 0.1637, 0.9429], ["C", "2i", 0.2779, 0.8379, 0.5485], ["C", "2i", 0.3444, 0.9734, 0.6947], ["C", "2i", 0.3683, 0.496, 0.7246], ["H", "2i", 0.1181, 0.0412, 0.2097], ["H", "2i", 0.1439, 0.5869, 0.2811], ["H", "2i", 0.1496, 0.208, 0.9884], ["H", "2i", 0.2389, 0.2837, 0.4664], ["H", "2i", 0.3419, 0.0936, 1.0204], ["H", "2i", 0.3881, 0.8012, 0.4801], ["H", "2i", 0.3959, 0.2995, 0.9454], ["H", "2i", 0.5076, 0.0461, 0.7417], ["N", "2i", 0.2002, 0.721, 0.036], ["N", "2i", 0.4695, 0.501, 0.2983]], "relaxed_in": "r²SCAN+rVV10", "starting_structure": "a measured one from the Crystallography Open Database"}, "values": {"filled_shells": {"C 2p": {"electrons_per_atom": 2.8, "centre_eV": -4.46, "lower_mark_eV": -9.2, "upper_mark_eV": -1.0}, "H 1s": {"electrons_per_atom": 0.7, "centre_eV": -5.05, "lower_mark_eV": -9.6, "upper_mark_eV": -2.4}, "N 2p": {"electrons_per_atom": 3.5, "centre_eV": -3.14, "lower_mark_eV": -4.3, "upper_mark_eV": -1.6}}, "shares_within_0.3_eV_of_the_valence_band_top_percent": {"C 2p": 78, "N 2p": 18, "H 1s": 3, "the rest": 1}, "shares_within_0.3_eV_of_the_conduction_band_bottom_percent": {"C 2p": 79, "N 2p": 17, "H 1s": 1, "the rest": 2}, "shares_of_the_highest_filled_state_percent": {"C 2p": 71, "N 2p": 28, "H 1s": 1, "the rest": 1}, "shares_of_the_lowest_empty_state_percent": {"C 2p": 78, "N 2p": 19, "H 1s": 1, "the rest": 2}}, "ground_state": {"method": "r²SCAN+rVV10", "program": "our DFT code", "energy_above_hull_meV_per_atom": 270, "magnetic_order": "none"}, "notes_on_the_results": {"notes": ["The remaining notes are on the crystal's structure and ground state.", "Its volume ends 9% smaller than in the measured structure from which it began. The calculation leaves out thermal and zero-point expansion."]}, "run_times": {"this_property": ["Our DFT code, r²SCAN+rVV10 single point with density of states (42 atoms, 48 k-points, 567-point k-mesh for the density of states): 68 s on 16 vCPUs (AMD EPYC)."]}}